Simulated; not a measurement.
{"formula": "RhPb", "space_group": "P6/mmm", "property": "a structure, formation energy and energy above competing phases from up to four learned potentials", "method": {"name": "a look by learned potentials, starting from the crystal as relaxed in r²SCAN", "program": "UPET 0.3.1; MACE 0.3.16; ASE 3.30", "run_in": "the learned potential PET-MAD", "as_run": ["Learned potentials relaxed the crystal again, with its symmetry kept, so the structure and all values here come from their relaxations and not from DFT's. They give no moments and no gap. This is PET-MAD's structure."], "in_general": "Up to four learned potentials, and not DFT, relax the crystal, its elements and its likeliest competing phases: PET-MAD 1.6 and PET-OMATPES, which learned r²SCAN, and PET-OMat and MACE-MPA-0, which learned PBE. The first that suits it gives the values. None has dispersion or tells magnetic orders apart. For nine in ten dense, nonmagnetic crystals, volume was within 1% of r²SCAN's, and energy above competing phases within 25 meV per atom. ASE relaxes each structure, and our own scripts compare their energies. A gas is taken as a solid, with a fixed correction to r²SCAN's gas in the potentials that learned that functional."}, "notes": ["potential | learned from | space group | volume (Å³ per atom) | formation energy (eV per atom) | height above the lowest mixture (meV per atom) | height above the formula's lowest other listed structure (meV per atom)", "Fixed settings of the potentials' relaxations of a crystal and its competing phases, unless a run says otherwise: BFGS moves the atoms and the cell together, in steps of up to 0.15 Å, until the forces are under 0.003 eV/Å or ten energies in a row lie within 0.04 meV per atom. It stops after 300 steps, or fewer in a cell of over 20 atoms, and has then settled only if its energy moved by under 2 meV per atom in the last fifth of those steps."], "values": {"volume_in_a_learned_potential_at_its_own_relaxed_structure_in_Å³_per_atom": 21.03, "formation_energy_in_a_learned_potential_at_its_own_relaxed_structures_in_eV_per_atom": -0.149, "energy_above_competing_phases_in_a_learned_potential_at_its_own_relaxed_structures_in_meV_per_atom": -27}, "structure": {"cell": {"a": 5.705, "c": 4.458}, "sites": [["Rh", "3f", 0.5, 0, 0], ["Pb", "1a", 0, 0, 0], ["Pb", "2d", "1/3", "2/3", 0.5]], "relaxed_in": "r²SCAN", "starting_structure": "a measured one from the Crystallography Open Database"}, "notes_on_the_results": {"notes": ["Learned potentials relaxed the crystal again, with its symmetry kept, so the structure and all values here come from their relaxations and not from DFT's. They give no moments and no gap. This is PET-MAD's structure.", "Relaxed RhPb: space group P6/mmm, 6 atoms in the primitive cell, 21.03 Å³ per atom, 12.24 g/cm³", "{\"group\": \"P6/mmm\", \"cell\": {\"a\": 5.713, \"c\": 4.465}, \"sites\": [[\"Rh\", \"3f\", 0.5, 0, 0], [\"Pb\", \"1a\", 0, 0, 0], [\"Pb\", \"2d\", \"1/3\", \"2/3\", 0.5]]}", "Neighbours: Rh has 6 Pb (4 at 2.78 and 2 at 2.86 Å) and 4 Rh at 2.86 Å. Pb1 has 6 Rh at 2.86 Å. Pb2 has 6 Rh at 2.78 Å and 3 Pb at 3.30 Å.", "PET-MAD | r²SCAN | P6/mmm | 21.03 | −0.149 | −27 | −32", "PET-OMATPES | r²SCAN | P6/mmm | 21.02 | −0.140 | −19 | 1", "PET-OMat | PBE | P6/mmm | 21.56 | −0.068 | −2 | −18", "MACE-MPA-0 | PBE | P6/mmm | 21.55 | −0.062 | 9 | 5", "Each potential's energies are on its own scale. It relaxed the elements too, and the listed phases that were likeliest to compete: 5 compounds of other formulas and one other structure of this formula. In PET-MAD the energy above these competing phases is −27 meV per atom, which is the height above the mixture.", "In PET-MAD, PET-OMATPES and PET-OMat, the lowest mixture is 90% Rh₄Pb₅ (from the Materials Project, space group Fmmm) and 10% elemental Rh (space group Fm-3m), by atoms. In MACE-MPA-0, it is 86% Rh₅Pb₇ (from OQMD, space group I4mm) and 14% elemental Rh (space group Fm-3m), by atoms. In each potential, the formula's lowest other listed structure is RhPb (structure by analogy, space group P6_3/mmc).", "Relaxing the crystal took 2 steps in PET-MAD, 4 steps in PET-OMATPES (from PET-MAD's result), 7 steps in PET-OMat and 7 steps in MACE-MPA-0."]}, "run_times": {"this_calculation": ["The learned potentials MACE-MPA-0, PET-MAD, PET-OMat and PET-OMATPES, relaxation in each, 12 runs: from 20 s (6 atoms) to 56 s (28 atoms) on 4 vCPUs (AMD EPYC), summing to 6.5 min."]}}